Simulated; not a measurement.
{"formula": "Pb4HgF10", "space_group": "R-3m", "property": "Bader charges", "method": {"name": "r²SCAN, with Bader's analysis of the density", "program": "our DFT code", "known_error": "In our tests on over 100 crystals, our DFT code's and VASP's mean charges of an element differed by 0.01 e in the median, and by about 0.3 e at most, in perchlorates, where our DFT code's match a calculation with all the electrons."}, "notes": ["Sites are numbered by element in the order of the structure's list, and are given only where an element's atoms differ by 0.05 e or more.", "A Bader charge is not an oxidation state: in a salt it's usually smaller, and in an alloy it also counts how the atoms share the space.", "Our own script averages the atoms' charges, and gives any maximum of the density on a bond between two like atoms of a non-metal or metalloid to those atoms.", "The values leave out spin–orbit coupling.", "The remaining notes are on the crystal's structure and ground state.", "Without spin–orbit coupling, the gap in r²SCAN of a halide of Tl or Pb is typically about 10% too narrow."], "values": {"mean_charges_e": {"Pb": 1.62, "Hg": 1.36, "F": -0.79}, "charges_of_unlike_sites_e": {"F1": -0.76, "F2": -0.81, "F3": -0.81, "F4": -0.73, "F5": -0.81}, "mean_basin_volumes_Å3": {"Pb": 20.8, "Hg": 18.1, "F": 14.6}}, "structure": {"cell": {"a": 4.154, "c": 50.232}, "sites": [["Pb", "6c", 0, 0, 0.2009], ["Pb", "6c", 0, 0, 0.3967], ["Hg", "3a", 0, 0, 0], ["F", "6c", 0, 0, 0.0458], ["F", "6c", 0, 0, 0.15], ["F", "6c", 0, 0, 0.2529], ["F", "6c", 0, 0, 0.3477], ["F", "6c", 0, 0, 0.4487]], "relaxed_in": "r²SCAN", "starting_structure": "a calculated one from the Alexandria database"}, "ground_state": {"method": "r²SCAN", "program": "our DFT code", "energy_above_hull_meV_per_atom": 5, "magnetic_order": "none"}, "run_times": {"this_property": ["Our DFT code, r²SCAN single point with Bader charges (15 atoms, 196 k-points): 17 s on 4 vCPUs (Intel Xeon)."]}}